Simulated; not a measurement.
{"formula": "AgRhF5", "space_group": "C2/c", "property": "dielectric response", "method": {"name": "PBEsol+U (U = 3.5 eV on Rh) perturbation theory, at 0 K", "program": "dft", "known_error": "In our tests of PBEsol on magnetic insulators, nearly all with a U, the electronic permittivity was typically 17% above the measured one (17 crystals, whose mean errors ran from 5 to 40%), and the static one typically 15% off, mostly too high, and at worst by about 43% (19, many measured at room temperature), but no tested crystal had a moment on a 4d or 5d metal."}, "notes": ["The remaining notes are on the crystal's structure and ground state.", "r²SCAN can choose the wrong magnetic order, or give one to a crystal that really has none."], "caution": "The crystal's structure or ground state is in some doubt; see the notes after the results.", "values": {"static_permittivity": null, "electronic_permittivity": null, "ionic_permittivity": null, "refractive_index": null, "principal_refractive_indices": null, "birefringence": null, "reflectance_below_the_gap": null, "electronic_polarisability_Å3_per_formula_unit": null, "static_permittivity_tensor": null, "electronic_permittivity_tensor": null, "born_charges_e": null, "infrared_active_frequencies_cm-1": null, "permittivity_that_each_adds": null, "other_optical_frequencies_cm-1": null, "highest_polar_longitudinal_frequency_cm-1": null}, "structure": {"cell": {"a": 8.674, "b": 6.708, "c": 7.483, "beta": 112.02}, "sites": [["Ag", "4e", 0, 0.4733, 0.25], ["Rh", "4a", 0, 0, 0], ["F", "4e", 0, 0.0986, 0.25], ["F", "8f", 0.0654, 0.2689, 0.979], ["F", "8f", 0.2249, 0.0834, 0.6255]], "relaxed_in": "r²SCAN", "starting_structure": "a calculated one from the Alexandria database"}, "ground_state": {"method": "r²SCAN", "program": "dft", "energy_above_hull_meV_per_atom": 15, "magnetic_order": "ferromagnetic", "kind_of_order_is_decided_in_this_method": false}, "notes_on_the_results": {"notes": ["No permittivity is given. In r²SCAN the gap is under 0.3 eV, so the crystal was relaxed again in PBEsol+U, with a U of 3.5 eV on Rh. These results are for that crystal, and the structure that is given is the one from which it began. The new cell is 3.2% smaller. In PBEsol+U the crystal has no gap, so it screens a steady field completely.", "The remaining notes are on the crystal's structure and ground state.", "Another structure of this formula, one built by analogy with a form of AgCoF₅, in space group C2/c too but with its atoms arranged differently, lies 8 meV per atom below the crystal.", "The magnetic order is undecided, since the lowest states are too close to rank with confidence.", "The gap depends on the order: in r²SCAN and on the same k-points, another state, with opposed spins and no net moment, has a gap that is 0.17 eV wider.", "Without a U, the gap in r²SCAN of a compound with moments on an open d shell can be several times too narrow.", "The ground state leaves out spin–orbit coupling, which is strong on Rh, and can change or remove the moments, and with them the order and any gap."]}, "run_times": {"this_property": ["PBEsol+U single point, 12 runs (14 atoms, spin-polarised): from 12 s (32 k-points, light settings) to 42 s (48 k-points) on 4 vCPUs (Intel Xeon), summing to 4.5 min.", "PBEsol+U single point (14 atoms, 486 k-points, spin-polarised): 42 s on 16 vCPUs (Intel Xeon).", "PBEsol+U search for the lowest filling of the orbitals, 2 runs (14 atoms, 16 k-points, spin-polarised, light settings): 17 to 85 s each on 4 vCPUs (Intel Xeon).", "PBEsol+U relaxation (14 atoms, 192 k-points, spin-polarised, 11 steps): 48 s on 16 vCPUs (Intel Xeon).", "PBEsol+U single point with band energies, 4 runs (14 atoms, 486 k-points, spin-polarised): from 24 s (bands at 21 k-points) to 51 s (bands at 320 k-points) on 16 vCPUs (Intel Xeon), summing to 2.3 min.", "Together these used 85 vCPU-minutes."]}}